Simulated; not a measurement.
{"film": "amorphous Ta₂O₅", "guest": "Hf", "charge": "+4", "method": "Plane-wave PAW DFT in our DFT code, at Γ, in fixed periodic cells with one added atom of the guest. Many starts were proposed by a learned potential, and r²SCAN found every structure here, with a cutoff of 330 eV, coarse grids and a held total spin. Energies are single points at those structures, with a free spin and the program's search for lower electronic states, in r²SCAN, r²SCAN+rVV10 and PBEsol at 570 eV, and in HSE06 and DD-PBE0 at 510 eV. (The cutoffs are smooth, and the program's warnings quote their upper ends, 10% higher.) Another method may prefer another site, spin or path than r²SCAN's. DD-PBE0 is PBE0 with 1/ε∞ of exact exchange, here 0.23. A full shell with a wide gap was tested for a magnetic state only in r²SCAN. There is no spin–orbit coupling, and no thermal or zero-point term. A cell's highest filled and lowest empty Kohn–Sham levels are given where they lie at the guest, shifted for its images, which can put them outside the gap.", "cells": "The film is modelled by 6 periodic cells, with no surface, which were chosen from 8 for a low energy and a wide gap. First the learned potential PET-MAD-S 1.6 quenched them from the melt at a median rate of about 70 K/ps, with springs to keep hot anions from pairing. r²SCAN, in an earlier build of our DFT code, then aged each by keeping whichever of over 100 local disturbances lowered it, and r²SCAN+rVV10 relaxed it to zero stress. This record uses 3 of them.", "check_against_measurements": "This film and charge haven't been checked. In the method's main check, which it missed, singly charged ions' barriers in SiO₂ and As₂Se₃ were about a quarter too low. Six looser comparisons were from 56% too low to 31% too high, and four disputed or doubtful measurements were missed by factors of 2 to 9.", "known_errors": "Cells' barriers scatter by a median 21% of their mean. A missed chain leaves a barrier too high, and a missed site too low. Searched twice as hard from another seed, 11 barriers under 2.8 eV moved by a mean of 7% (37% at worst). Higher ones are usually too high: 11 moved by a mean of 12% (39% at worst), mostly downwards. The RPA, at r²SCAN's structures, differed from 113 full shells' barriers by a mean of 4%, and VASP's r²SCAN from 14 barriers by 1%. In cells four times as large, 9 barriers at charge +1 moved by a mean of 1.4%, and 3 other saddles weren't found again. Real films have rarer and deeper traps, and other defects, than a few small cells do.", "film_alone": {"atoms_in_a_cell": {"O": 75, "Ta": 30}, "density_g_per_cm3": 7.82, "r²SCAN_permittivity_at_Γ_as_a_median_of_three_cells": {"static": 22.33, "optical": 4.35}, "gap_at_Γ_eV": {"r²SCAN": 3.74, "r²SCAN+rVV10": 3.73, "PBEsol": 3.27, "HSE06": 4.81, "DD-PBE0": 5.39}}, "definitions": "A cell's barrier is the highest top on the lowest chain of hops found that takes the guest from its lowest site to a site at least 10 Å away, and counts from the lowest site. The search, in r²SCAN, pulled the guest from the low sites in many directions, ran elastic bands between some of them, converged the saddles that mattered, and relaxed to both sides of each. The other methods were run only at the first site and r²SCAN's one or two highest tops, so they can miss their own highest. It's that atom's own barrier, with no field and no other defect. The charge is the whole cell's, and the barrier has no correction for its images. The film's strain energy is that of its atoms as they stand, with the guest taken away, over the untouched film. Its lasting change compares the last site with the first, each emptied and relaxed. Two of the film's atoms count as bonded up to 0.33 Å over their covalent radii's sum, unless both are Si, Ge, B or P and they share two or more N, O or C neighbours. A bond is listed as broken or made only if their distance also changes by over 0.5 Å, and a metal's contacts with metals, Si or Ge aren't listed.", "this_charge's_mean_energy_over_the_stablest_at_mid-gap_eV": {"r²SCAN": 0.0, "HSE06": 0.0}, "mean_barrier_eV": {"r²SCAN": 3.33, "r²SCAN+rVV10": 3.32, "PBEsol": 3.08, "HSE06": 3.35, "DD-PBE0": 3.35}, "methods_spread_percent_of_r²SCAN's": 8, "methods_agree_on_the_cells'_order": true, "rates": {"about": "log₁₀ of the rate a second of such a move, from each method's mean barrier, with an assumed prefactor of 10¹³ a second, no field, and the film and the charge unchanged. An error of 0.2 eV is 1.5 powers of ten at 400 °C.", "100 °C": {"r²SCAN": -32.0, "r²SCAN+rVV10": -31.8, "PBEsol": -28.6, "HSE06": -32.2, "DD-PBE0": -32.2, "r²SCAN's_slowest_and_fastest_cells": [-37.7, -29.0]}, "400 °C": {"r²SCAN": -11.9, "r²SCAN+rVV10": -11.9, "PBEsol": -10.1, "HSE06": -12.1, "DD-PBE0": -12.1, "r²SCAN's_slowest_and_fastest_cells": [-15.1, -10.3]}}, "by_cell": {"cell 1": {"search": "15 paths that a learned potential proposed, 421 pulls and 14 bands met 193 sites and 53 converged saddles, in 16,992 force calls, of which the last 4,790 gained little or nothing. It had gone on from a lower site that was found after it first ended.", "barrier_eV": {"r²SCAN": 3.11, "r²SCAN+rVV10": 3.11, "PBEsol": 2.96, "HSE06": 3.17, "DD-PBE0": 3.16}, "r²SCAN": {"lowest_site": {"film's_bonds_changed": {"broken": {"Ta–O": 3}, "made": {"Ta–O": 3}}, "neighbours_Å": "O 2.06, O 2.06, O 2.13, O 2.13, O 2.17, O 2.18, O 2.49", "guest's_Bader_charge_e": 2.76, "cell's_moment_μB": 0, "film's_strain_energy_eV": 6.06, "atoms_within_3.6_Å_of_the_guest_xyz": "O 0.52 1.41 1.41; O -1.20 -1.39 -0.94; O 1.22 1.50 -0.89; O 1.06 -1.84 0.18; O -0.80 -0.54 1.95; O -1.33 1.65 -0.50; O 1.07 -0.65 -2.16; Ta 0.53 -2.38 -1.78; Ta 0.36 3.07 0.19; Ta 0.45 0.70 3.19; Ta 2.01 1.16 -2.65"}, "highest_top": {"distance_from_the_lowest_site_Å": 7.6, "film's_bonds_changed_since_then": {"broken": {"Ta–O": 4}, "made": {"Ta–O": 3}}, "neighbours_Å": "O 2.04, O 2.06, O 2.08, O 2.09, O 2.26, O 2.26, O 2.62", "guest's_Bader_charge_e": 2.7, "cell's_moment_μB": 0, "film's_strain_energy_eV": 7.2, "atoms_within_3.6_Å_of_the_guest_xyz": "O 0.36 -1.84 0.80; O -0.76 0.34 -1.88; O 1.09 1.65 -0.66; O -1.92 -0.83 -0.01; O -0.44 0.23 2.20; O 1.96 0.10 1.12; O 1.58 -0.70 -1.98; Ta 1.14 -1.07 2.42; Ta 0.90 1.26 -2.54; Ta -2.77 -0.21 -1.68; Ta -1.47 -2.93 0.24; Ta 2.84 1.81 0.65"}, "hops": [{"top_eV": 1.21, "neighbours_at_the_top_Å": "O 1.98, O 2.01, O 2.01, O 2.23, O 2.31, O 2.43", "next_site_eV": 0.28, "neighbours_there_Å": "O 2.00, O 2.01, O 2.02, O 2.05, O 2.24, O 2.25", "guest_moves_Å": 1.8, "film's_largest_move_Å": 0.5}, {"top_eV": 1.9, "neighbours_at_the_top_Å": "O 2.00, O 2.01, O 2.03, O 2.04, O 2.26, O 2.28", "next_site_eV": 1.5, "neighbours_there_Å": "O 1.99, O 2.01, O 2.03, O 2.04, O 2.26, O 2.30", "guest_moves_Å": 0.1, "film's_largest_move_Å": 2.9, "lesser_sites_passed": 2}, {"top_eV": 1.83, "neighbours_at_the_top_Å": "O 1.99, O 2.01, O 2.02, O 2.08, O 2.25, O 2.33", "next_site_eV": 1.05, "neighbours_there_Å": "O 1.98, O 2.01, O 2.02, O 2.02, O 2.20, O 2.39", "guest_moves_Å": 0.1, "film's_largest_move_Å": 2.0}, {"top_eV": 2.99, "neighbours_at_the_top_Å": "O 1.97, O 1.98, O 2.00, O 2.03, O 2.15, O 2.88", "next_site_eV": 1.47, "neighbours_there_Å": "O 2.00, O 2.05, O 2.06, O 2.08, O 2.10, O 2.46, O 2.60", "guest_moves_Å": 5.2, "film's_largest_move_Å": 0.7, "lesser_sites_passed": 6}, {"top_eV": 3.11, "neighbours_at_the_top_Å": "O 2.04, O 2.06, O 2.08, O 2.09, O 2.26, O 2.26, O 2.62", "next_site_eV": 1.33, "neighbours_there_Å": "O 1.93, O 2.03, O 2.10, O 2.15, O 2.29, O 2.43", "guest_moves_Å": 4.5, "film's_largest_move_Å": 1.9, "lesser_sites_passed": 5}, {"top_eV": 2.32, "neighbours_at_the_top_Å": "O 1.99, O 2.07, O 2.12, O 2.12, O 2.21, O 2.79", "next_site_eV": 1.49, "neighbours_there_Å": "O 2.02, O 2.08, O 2.09, O 2.13, O 2.19, O 2.40", "guest_moves_Å": 0.8, "film's_largest_move_Å": 1.6}], "film's_bonds_changed_at_the_end": {"broken": {"Ta–O": 3}, "made": {"Ta–O": 3}}, "lasting_change_in_the_film_eV": -0.26}}, "cell 2": {"search": "4 paths that a learned potential proposed, 533 pulls and 21 bands met 212 sites and 52 converged saddles, in 20,425 force calls, of which the last 4,410 gained little or nothing.", "barrier_eV": {"r²SCAN": 3.13, "r²SCAN+rVV10": 3.08, "PBEsol": 2.7, "HSE06": 3.13, "DD-PBE0": 3.13}, "r²SCAN": {"lowest_site": {"film's_bonds_changed": {"broken": {"Ta–O": 12}, "made": {"Ta–O": 11}}, "neighbours_Å": "O 1.93, O 2.05, O 2.16, O 2.17, O 2.24, O 2.31, O 2.47", "guest's_Bader_charge_e": 2.74, "cell's_moment_μB": 0, "film's_strain_energy_eV": 7.03, "atoms_within_3.6_Å_of_the_guest_xyz": "O 0.40 -0.86 -1.68; O 1.89 0.47 0.66; O 0.41 2.02 -0.65; O -1.83 -0.87 0.79; O -1.83 0.90 -0.94; O 0.43 -2.09 0.88; O -1.10 1.37 1.74; Ta 2.36 2.18 0.07; Ta -1.35 2.94 -0.99; Ta -3.37 -0.24 -0.61; O 1.21 2.78 1.71; Ta -1.77 -2.93 1.03"}, "highest_top": {"distance_from_the_lowest_site_Å": 6.1, "film's_bonds_changed_since_then": {"broken": {"Ta–O": 14}, "made": {"Ta–O": 17}}, "neighbours_Å": "O 2.01, O 2.05, O 2.07, O 2.09, O 2.26, O 2.40, O 2.66, O 2.69", "guest's_Bader_charge_e": 2.72, "cell's_moment_μB": 0, "film's_strain_energy_eV": 8.19, "atoms_within_3.6_Å_of_the_guest_xyz": "O 1.98 0.34 -0.06; O -0.19 1.74 -1.07; O -1.57 0.40 1.29; O 0.66 -1.94 0.40; O 0.67 -0.06 2.16; O -2.02 -0.02 -1.29; O 0.15 -1.51 -2.18; O -1.73 -2.03 0.32; Ta -0.36 -2.85 -1.03; Ta -2.16 2.02 -1.07; Ta 1.91 -1.65 1.92; Ta -0.75 1.10 3.04; Ta -2.62 -1.29 1.91; O -0.10 2.68 2.37"}, "hops": [{"top_eV": 2.3, "top_is": "the highest point of a pull or a band, as no saddle converged", "neighbours_at_the_top_Å": "O 1.85, O 1.97, O 2.01, O 2.07, O 2.35", "next_site_eV": 1.63, "neighbours_there_Å": "O 1.97, O 1.98, O 2.04, O 2.14, O 2.16, O 2.78, O 2.81", "guest_moves_Å": 3.1, "film's_largest_move_Å": 0.9, "lesser_sites_passed": 4}, {"top_eV": 2.74, "top_is": "the highest point of a pull or a band, as no saddle converged", "neighbours_at_the_top_Å": "O 1.98, O 1.98, O 1.99, O 2.06, O 2.10", "next_site_eV": 1.3, "neighbours_there_Å": "O 1.99, O 2.08, O 2.09, O 2.11, O 2.13, O 2.16, O 2.28", "guest_moves_Å": 1.8, "film's_largest_move_Å": 1.8, "lesser_sites_passed": 2}, {"top_eV": 2.57, "neighbours_at_the_top_Å": "O 2.04, O 2.04, O 2.06, O 2.14, O 2.20, O 2.53, O 2.77, O 2.82, O 2.83, O 2.98", "next_site_eV": 1.02, "neighbours_there_Å": "O 2.06, O 2.07, O 2.08, O 2.10, O 2.16, O 2.21, O 2.27", "guest_moves_Å": 2.2, "film's_largest_move_Å": 1.3, "lesser_sites_passed": 2}, {"top_eV": 2.85, "top_is": "the highest point of a pull or a band, as no saddle converged", "neighbours_at_the_top_Å": "O 2.02, O 2.04, O 2.06, O 2.11, O 2.19, O 2.31", "next_site_eV": 2.15, "neighbours_there_Å": "O 1.99, O 2.02, O 2.04, O 2.06, O 2.22, O 2.27, O 2.77", "guest_moves_Å": 1.6, "film's_largest_move_Å": 1.3}, {"top_eV": 3.13, "neighbours_at_the_top_Å": "O 2.01, O 2.05, O 2.07, O 2.09, O 2.26, O 2.40, O 2.66, O 2.69", "next_site_eV": 1.55, "neighbours_there_Å": "O 2.03, O 2.04, O 2.06, O 2.06, O 2.12, O 2.28, O 3.01", "guest_moves_Å": 2.6, "film's_largest_move_Å": 1.1, "lesser_sites_passed": 2}, {"top_eV": 2.75, "neighbours_at_the_top_Å": "O 2.02, O 2.05, O 2.06, O 2.06, O 2.24, O 2.49, O 2.88", "next_site_eV": 2.33, "neighbours_there_Å": "O 2.04, O 2.13, O 2.14, O 2.20, O 2.27, O 2.31", "guest_moves_Å": 2.9, "film's_largest_move_Å": 1.3, "lesser_sites_passed": 3}], "film's_bonds_changed_at_the_end": {"broken": {"Ta–O": 11}, "made": {"Ta–O": 12}}, "lasting_change_in_the_film_eV": -0.43}}, "cell 3": {"search": "11 paths that a learned potential proposed, 800 pulls and 27 bands met 346 sites and 78 converged saddles, in 34,031 force calls, of which the last 9,392 gained little or nothing. It had gone on from a lower site that was found after it first ended.", "barrier_eV": {"r²SCAN": 3.75, "r²SCAN+rVV10": 3.77, "PBEsol": 3.59, "HSE06": 3.75, "DD-PBE0": 3.75}, "r²SCAN": {"lowest_site": {"film's_bonds_changed": {"broken": {"Ta–O": 3}, "made": {"Ta–O": 4}}, "neighbours_Å": "O 1.98, O 2.00, O 2.04, O 2.06, O 2.25, O 2.39", "guest's_Bader_charge_e": 2.76, "cell's_moment_μB": 0, "film's_strain_energy_eV": 7.87, "atoms_within_3.6_Å_of_the_guest_xyz": "O 0.03 -0.16 -1.97; O -1.73 -0.19 0.98; O 1.53 0.70 1.15; O -0.56 1.95 -0.35; O -0.22 -2.23 0.22; O 2.04 -1.18 -0.40; Ta 3.23 0.29 0.12; O -2.53 -1.93 -1.07; Ta 1.66 -3.09 0.09; O 1.75 -2.45 1.97"}, "highest_top": {"distance_from_the_lowest_site_Å": 2.0, "film's_bonds_changed_since_then": {"broken": {"Ta–O": 3}, "made": {"Ta–O": 3}}, "neighbours_Å": "O 1.94, O 1.97, O 2.07, O 2.13, O 2.19, O 2.21", "guest's_Bader_charge_e": 2.73, "cell's_moment_μB": 0, "film's_strain_energy_eV": 8.51, "atoms_within_3.6_Å_of_the_guest_xyz": "O 1.88 -0.31 -0.36; O -0.60 1.62 -0.94; O -1.54 -0.94 -1.02; O 0.81 1.18 1.58; O -0.06 -1.30 1.76; O -1.81 0.38 1.21; Ta -0.58 0.62 2.97; Ta -3.15 -0.18 0.07; Ta 2.71 0.71 1.48; O 2.62 -0.99 2.16"}, "hops": [{"top_eV": 2.87, "neighbours_at_the_top_Å": "O 1.88, O 1.97, O 2.07, O 2.12, O 2.55, O 2.82", "next_site_eV": 2.25, "neighbours_there_Å": "O 1.97, O 1.99, O 2.09, O 2.18, O 2.19, O 2.19", "guest_moves_Å": 1.8, "film's_largest_move_Å": 1.5, "lesser_sites_passed": 1}, {"top_eV": 3.75, "neighbours_at_the_top_Å": "O 1.94, O 1.97, O 2.07, O 2.13, O 2.19, O 2.21", "next_site_eV": 1.4, "neighbours_there_Å": "O 1.95, O 2.09, O 2.10, O 2.13, O 2.15, O 2.18", "guest_moves_Å": 1.1, "film's_largest_move_Å": 2.3}, {"top_eV": 3.46, "top_is": "the highest point of a pull or a band, as no saddle converged", "neighbours_at_the_top_Å": "O 1.98, O 2.00, O 2.03, O 2.19, O 2.67, O 2.70", "next_site_eV": 0.89, "neighbours_there_Å": "O 2.03, O 2.04, O 2.05, O 2.13, O 2.19, O 2.23, O 2.25", "guest_moves_Å": 3.5, "film's_largest_move_Å": 1.7, "lesser_sites_passed": 3}, {"top_eV": 2.64, "neighbours_at_the_top_Å": "O 2.02, O 2.03, O 2.06, O 2.12, O 2.21, O 2.29, O 2.77", "next_site_eV": 1.65, "neighbours_there_Å": "O 1.99, O 2.02, O 2.05, O 2.11, O 2.22, O 2.31, O 2.45", "guest_moves_Å": 3.9, "film's_largest_move_Å": 1.6, "lesser_sites_passed": 3}, {"top_eV": 2.26, "neighbours_at_the_top_Å": "O 1.94, O 2.00, O 2.07, O 2.08, O 2.18, O 2.71, O 2.82", "next_site_eV": 1.13, "neighbours_there_Å": "O 2.05, O 2.05, O 2.14, O 2.14, O 2.17, O 2.20, O 2.31", "guest_moves_Å": 4.2, "film's_largest_move_Å": 1.3, "lesser_sites_passed": 7}, {"top_eV": 2.54, "top_is": "a site with next to no barrier beside it", "neighbours_at_the_top_Å": "O 1.96, O 2.12, O 2.15, O 2.19, O 2.21, O 2.34, O 2.39", "next_site_eV": 2.54, "neighbours_there_Å": "O 1.96, O 2.12, O 2.15, O 2.19, O 2.21, O 2.34, O 2.39", "guest_moves_Å": 1.5, "film's_largest_move_Å": 1.1, "lesser_sites_passed": 1}], "film's_bonds_changed_at_the_end": {"broken": {"Ta–O": 5}, "made": {"Ta–O": 4}}, "lasting_change_in_the_film_eV": -3.09}}}, "run_times": ["further relaxations at one charge, in r²SCAN at the searches' cutoff, in our DFT code, 3 runs (106 atoms): 72 to 85 s each on one H100.", "a stretch of the search for hops, in r²SCAN at the searches' cutoff, in our DFT code, 14 runs (106 atoms): 289 to 1,074 s each on one H100.", "searches for saddles and their ends with a learned potential, and not DFT, 10 runs (106 atoms): 271 to 624 s each on one shared H100.", "saddles from proposed paths, in r²SCAN at the searches' cutoff, in our DFT code, 5 runs (106 atoms): 88 to 157 s each on one H100.", "relaxations of the film with the guest taken out, in r²SCAN at the searches' cutoff, in our DFT code, 5 runs (105 atoms): 161 to 572 s each on 4 vCPUs (AMD EPYC 9755).", "single points in r²SCAN, with the search for lower states, in our DFT code, 13 runs (105 to 106 atoms): 92 to 998 s each on 8 vCPUs (AMD EPYC 9755).", "bands that could complete a lower chain, in r²SCAN at the searches' cutoff, in our DFT code, 6 runs (106 atoms): 36 to 73 s each on one H100.", "single points in r²SCAN, then r²SCAN+rVV10, then PBEsol, with the search for lower states, in our DFT code, 7 runs (106 atoms): 217 to 288 s each on 8 vCPUs (AMD EPYC 9755).", "single points in HSE06, then DD-PBE0, with the search for lower states, in our DFT code, 7 runs (106 atoms): 17 to 25 s each on one H100."]}